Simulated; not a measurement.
{"formula": "Al4CON2", "space_group": "I-42m", "property": "second-order optical susceptibility", "method": {"name": "r²SCAN perturbation theory to third order, for the electrons at low frequency with the ions held", "program": "The DFT code for the response for the crystal's structure, with our own scripts for the figures over directions", "known_error": "In our tests on 17 crystals with gaps over 1.5 eV in r²SCAN, a main entry was typically 15% from the one measured with infrared light and at worst 3 times it, in NaNO₂, and small entries were far rougher."}, "notes": ["The response has local fields but no excitons, and keeps r²SCAN's own gap, which is about 2.5 eV on its k-mesh, though a mesh can miss the band edges.", "d is half of χ⁽²⁾, in Voigt's notation with x, y and z along a, b and c. Symmetry, and Kleinman's at low frequency, gives the entries that aren't listed, and all change sign in the inverted crystal.", "A powder's d is Kurtz and Perry's root mean square over orientations, which ignores phase matching. The largest d is a size, without its sign.", "Miller's ratio is the powder's d over the cube of the mean linear susceptibility.", "A direction in square brackets is a lattice vector's.", "The remaining notes are on the crystal's structure and ground state.", "The gap in r²SCAN is typically 20 to 30% too narrow, by our tests."], "structure": {"cell": {"a": 4.391, "c": 8.96}, "sites": [["Al", "8i", 0.2441, 0.2441, 0.1277], ["C", "2a", 0, 0, 0], ["O", "2b", 0, 0, 0.5], ["N", "4d", 0, 0.5, 0.25]], "relaxed_in": "r²SCAN", "starting_structure": "a calculated one from the Alexandria database"}, "values": {"powder_d_pm_per_V": 0.4, "largest_d_with_pump_and_harmonic_polarised_alike_pm_per_V": 0.55, "light_polarised_for_that_d": "along [221]", "d_pm_per_V": {"d14": -0.48}, "refractive_indices_for_light_polarised": {"across c": 2.161, "along c": 2.149}, "miller_ratio_pm_per_V": 0.008}, "ground_state": {"method": "r²SCAN", "program": "dft", "energy_above_hull_meV_per_atom": 72, "magnetic_order": "none"}, "notes_on_the_results": {"notes": ["The structure was relaxed with older ones."]}, "run_times": {"this_property": ["r²SCAN DFPT Raman tensors and χ⁽²⁾ with their ground state (8 atoms, 4×4×4 k-mesh, further k-points of its own for the field's response): 56 s on 16 vCPUs (Intel Xeon)."]}}